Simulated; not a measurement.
{"formula": "Zn2HfO4", "space_group": "C2/m", "property": "surface energy and band edges", "of": {"face": "(2 0 1)", "termination": "half a plane of O, with half a plane of Hf at 0.11 Å, half a plane of O at 0.22 Å and Zn at 0.35 Å beneath it as cut"}, "method": {"name": "r²SCAN on a slab, with HSE06 for the band edges that are marked so", "program": "dft", "known_error": "In our tests on ten faces, ionisation energies were on average 0.4 eV off in HSE06 and 0.8 in r²SCAN, and up to 1.1 and 1.7 too low (MgO), and seven faces' affinities 0.3 and 0.4 eV off on average, and up to 0.9 and 1.2; the surface energy is untested."}, "notes": ["The band edges are the crystal's own, and leave out the face's states in the gap.", "The cut isn't flat, but goes round some atoms.", "The cut breaks 10.7 Zn–O (1.89 to 2.04 Å) and 3.6 Hf–O (2.09 Å) bonds per nm², for the two new faces together.", "The slab is bare and stoichiometric. A learned potential (PET-OMat) chose its cut and starting positions, from which r²SCAN relaxed it, with its middle held. A reconstruction may have been missed.", "The values leave out spin–orbit coupling.", "The remaining notes are on the crystal's structure and ground state.", "The gap in r²SCAN is typically 20 to 30% too narrow, by our tests."], "caution": "Some of these results are doubtful; see the notes after them.", "structure": {"cell": {"a": 11.036, "b": 3.248, "c": 5.208, "beta": 107.43}, "sites": [["Zn", "4i", 0.3345, 0, 0.4068], ["Hf", "2a", 0, 0, 0], ["O", "4i", 0.1448, 0, 0.3671], ["O", "4i", 0.4151, 0, 0.1344]], "relaxed_in": "r²SCAN", "starting_structure": "a calculated one from the Alexandria database", "slab": {"atoms": 84, "thickness_A": 19.0, "surface_cell": {"a": 3.25, "b": 17.3, "gamma": 90.0}}}, "values": {"surface_energy_J_per_m2": 1.19, "ionisation_energy_eV": 5.99, "electron_affinity_eV": 2.67, "ionisation_energy_hse06_eV": 6.75, "electron_affinity_hse06_eV": 2.19, "gap_at_face_eV": 1.97, "filled_surface_states_above_valence_top_eV": 0.99, "empty_surface_states_below_conduction_bottom_eV": 0.36, "tensile_surface_stress_averaged_over_directions_N_per_m": 0.5, "outer_atoms_move_out_from_slab_middle_A": {"O": 0.04}}, "ground_state": {"method": "r²SCAN", "program": "dft", "energy_above_hull_meV_per_atom": 68, "magnetic_order": "none"}, "notes_on_the_results": {"notes": ["Relaxing moves Zn atoms by up to 2.3 Å, so the values are of a face that has rearranged, and may no longer end as it was cut.", "The surface stress isn't converged with thickness: a thinner slab gives 0.7 N/m.", "Another cut of this face gives 1.05 J/m²."]}, "run_times": {"this_property": ["The learned potential PET-OMat, first guess at the structure, which DFT may not use (7 atoms): 10 s on 4 vCPUs (AMD EPYC).", "The learned potential PET-OMat, screening and relaxations of candidate slabs, 3 runs (at most 128 atoms): from 65 s (1 face) to 2.2 min (14 faces) on 16 vCPUs, summing to 5.3 min.", "r²SCAN relaxation in a fixed cell (21 atoms, 20 k-points, cell with vacuum, 5 steps): 22 s on 4 vCPUs (AMD EPYC).", "r²SCAN single point, 2 runs: 3 s (7 atoms, 140 k-points) and 15 s (21 atoms, 28 k-points, cell with vacuum) on 4 vCPUs.", "r²SCAN relaxation in a fixed cell, 7 runs (cell with vacuum): from 15 s (28 atoms, 20 k-points, 4 steps) to 44 s (84 atoms, 5 k-points, 9 steps) on 16 vCPUs, summing to 2.8 min.", "r²SCAN single point, 10 runs: from 9 s (7 atoms, 168 k-points) to 42 s (28 atoms, 28 k-points, cell with vacuum) on 4 vCPUs (AMD EPYC), summing to 4.0 min.", "r²SCAN single point, 4 runs (cell with vacuum): from 24 s (42 atoms, 21 k-points) to 45 s (84 atoms, 14 k-points) on 16 vCPUs (AMD EPYC), summing to 2.1 min.", "r²SCAN single point with band energies, 4 runs (cell with vacuum): from 23 s (28 atoms, 28 k-points, bands at 37 k-points) to 4.4 min (84 atoms, 14 k-points, bands at 23 k-points) on 16 vCPUs, summing to 6.2 min.", "r²SCAN single point with band energies, 2 runs (7 atoms, bands at 1 k-point): 6 s (72 k-points) and 6 s (80 k-points) on 4 vCPUs (AMD EPYC).", "HSE06 single point with band energies (7 atoms, 72 k-points, bands at 2 k-points): 46 s on 16 vCPUs (Intel Xeon).", "HSE06 single point, 4 runs (cell with vacuum): from 23 s (21 atoms, 12 k-points) to 2.0 min (56 atoms, 4 k-points) on 16 vCPUs, summing to 3.6 min.", "Together these used 5.9 vCPU-hours.", "These runs were for 4 cuts of its faces together."]}}